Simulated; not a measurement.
{"formula": "MnIn2SnI6", "space_group": "R3", "property": "relaxed structure and formation energy", "method": {"name": "r²SCAN+U+rVV10 (U = 1.7 eV on Mn)", "program": "our DFT code", "known_error": "On oxides and halides with a U in our tests, it missed measured formation enthalpies by 0.03 eV per atom and volumes by 2% on average. Its competing phases and elements may have used any of our builds. Put on one zero, their energies agreed within 0.13 meV per atom in nine of ten, but about one magnetic run in fifty ended in another state."}, "notes": ["A learned potential took the relaxation's first steps, and DFT finished it. No distortion of lower symmetry was looked for, except any that an order of spins or orbitals brings, so the crystal may be unstable against one.", "The values with spin–orbit coupling rest on a further run, with no atom moved and the spins started along c. All the others leave it out. In our tests on six compounds, our DFT code and VASP differed by 0.01 eV per atom on average in the coupling's effect on the formation energy.", "The hull is built from a list of measured and predicted phases of these elements, in the same method. Most of those were relaxed by a learned potential and then loosely by DFT, which in a few left the potential's cell as it was.", "The energies of the metals with a U, and of O₂, F₂ and Cl₂, each have a shift that is fitted to measured formation enthalpies.", "A label such as In1 counts that element's sites, in the structure's order.", "Our list of phases has no other structure of this formula, so none was compared.", "Its gap is called direct or indirect in the zone of the magnetic cell, which is twice as large as the crystal's primitive cell and folds its bands.", "In our tests on five chlorides and bromides, the gap in r²SCAN with a U was up to 1.5 eV too narrow.", "With spin–orbit coupling a gap in r²SCAN+U+rVV10 is usually too narrow, so it needn't be nearer the real one than the gap without.", "r²SCAN+U+rVV10 can choose the wrong magnetic order, or give one to a crystal that really has none."], "caution": "Some of these results are doubtful; see the notes after them.", "structure": {"cell": {"a": 8.253, "c": 20.291}, "sites": [["Mn", "3a", 0, 0, 0], ["In", "3a", 0, 0, 0.2124], ["In", "3a", 0, 0, 0.7083], ["Sn", "3a", 0, 0, 0.4989], ["I", "9b", 0.0224, 0.6058, 0.7527], ["I", "9b", 0.0799, 0.3434, 0.5903]], "relaxed_in": "r²SCAN+U+rVV10 (U = 1.7 eV on Mn)", "before_relaxation": {"source": "a calculated one from the Alexandria database", "space_group": "R3", "cell": {"a": 8.28, "c": 20.963}, "sites": [["Mn", "3a", 0, 0, 0], ["In", "3a", 0, 0, 0.207], ["In", "3a", 0, 0, 0.7037], ["Sn", "3a", 0, 0, 0.499], ["I", "9b", 0.0231, 0.6034, 0.752], ["I", "9b", 0.0822, 0.3457, 0.5927]]}}, "values": {"formation_energy_eV_per_atom": -0.548, "energy_above_hull_meV_per_atom": 72, "band_gap_eV": 2.08, "gap_is_direct": false, "least_direct_gap_eV": 2.2, "density_g_per_cm3": 4.85, "volume_Å3_per_atom": 39.9, "magnetic_order": "antiferromagnetic", "kind_of_order_is_decided_in_this_method": true, "net_moment_μB_per_formula_unit": 0.0, "formation_energy_with_spin_orbit_eV_per_atom": -0.529, "band_gap_with_spin_orbit_eV": 1.96, "dimensions_of_bonding": 3, "is_polar": true, "nearest_neighbours_Å": {"Mn–I": 2.88, "Sn–I": 3.11, "In–I": 3.47}, "neighbours": {"Mn": "6 I (3 at 2.88 and 3 at 2.93 Å) [MnI₆ octahedron]", "In1": "6 I (3 at 3.48 and 3 at 3.49 Å)", "In2": "6 I (3 at 3.47 and 3 at 3.51 Å)", "Sn": "6 I (3 at 3.11 and 3 at 3.17 Å) [SnI₆ octahedron, angles 87 to 95°]", "I1": "1 Mn at 2.93 Å, 1 Sn at 3.11 Å and 2 In at 3.47 and 3.48 Å", "I2": "1 Mn at 2.88 Å, 1 Sn at 3.17 Å and 2 In at 3.49 and 3.51 Å"}, "lowest_mixture_of_other_formulas": [{"formula": "InI", "space_group": "Cmcm", "share_of_atoms": 0.4, "formation_energy_eV_per_atom": -0.522, "structure_is_from": "the Materials Project"}, {"formula": "MnI2", "space_group": "P-3m1", "share_of_atoms": 0.3, "formation_energy_eV_per_atom": -0.848, "structure_is_from": "the Materials Project"}, {"formula": "SnI2", "space_group": "P3m1", "share_of_atoms": 0.3, "formation_energy_eV_per_atom": -0.523, "structure_is_by_analogy": true}], "energy_above_that_mixture_meV_per_atom": 72}, "notes_on_the_results": {"notes": ["Through its 6 I, Mn shares a face with 1 In, edges with 3 In, and corners with 3 In and 6 Sn. Through its 6 I, In1 shares a face with 1 Mn, edges with 3 Sn, and corners with 3 Mn and 6 In (In–I–In 112 to 116°). Through its 6 I, In2 shares a face with 1 Sn, edges with 3 Mn, and corners with 6 In (In–I–In 112 to 116°) and 3 Sn. Through its 6 I, Sn shares a face with 1 In, edges with 3 In, and corners with 6 Mn and 3 In.", "The formation energy is relative to Mn's fitted energy, fcc In, grey Sn and solid I₂.", "Occupations of the d shells' natural orbitals, out of 1 for each spin, with U = 1.7 eV on Mn: Mn, majority 1.00 × 3, 0.99 × 2 and minority 0.11 × 2, 0.03 × 3.", "Its band edges weren't searched for again with spin–orbit coupling, so its gap with that may be too wide."]}, "run_times": {"relaxation_and_ground_state": ["The learned potential PET-OMat, first guess at the structure, which DFT may not use (10 atoms): 8 s on 4 vCPUs (Intel Xeon).", "Our DFT code, r²SCAN+U+rVV10 single point, 3 runs (10 atoms, spin-polarised): from 9 s (16 k-points, light settings) to 22 s (3×3×3 k-mesh) on 4 vCPUs (Intel Xeon), summing to 52 s.", "Our DFT code, r²SCAN+U+rVV10 single point, 3 runs (20 atoms, spin-polarised, light settings): from 8 s to 21 s (both of those: 16 k-points) on 16 vCPUs (Intel Xeon), summing to 42 s.", "Our DFT code, r²SCAN+U+rVV10 relaxation, 4 runs (spin-polarised): from 21 s (10 atoms, 128 k-points, 2 steps) to 88 s (20 atoms, 64 k-points, 2 steps) on 16 vCPUs (Intel Xeon), summing to 2.6 min.", "Our DFT code, r²SCAN+U+rVV10 relaxation (20 atoms, 60 k-points, spin-polarised, 2 steps): 9.7 min on 32 vCPUs (Intel Xeon).", "Our DFT code, r²SCAN+U+rVV10 single point (20 atoms, 60 k-points, spin-polarised): 10 min on 16 vCPUs (Intel Xeon).", "Our DFT code, r²SCAN+U+rVV10 single point with band energies, 4 runs (20 atoms, spin-polarised): from 40 s (12 k-points, bands at 11 k-points) to 5.5 min (64 k-points, bands at 95 k-points) on 16 vCPUs, summing to 9.1 min.", "Our DFT code, r²SCAN+U+rVV10+SOC single point with band energies (20 atoms, 12 k-points, bands at 11 k-points): 1.8 min on 16 vCPUs (Intel Xeon).", "Together these used 12 vCPU-hours."]}}